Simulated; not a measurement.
{"formula": "ZrTi4N2", "space_group": "R-3m", "property": "plasma frequency and Fermi velocity", "method": {"name": "r²SCAN", "program": "The DFT code and BoltzTraP2 26.3.1", "known_error": "In our tests on 28 metals, its plasma frequencies missed the measured ones by 13% in the median and were mostly too high, most of all in the magnets Fe and FeSn, at 1.7 and 2.6 times the measured."}, "notes": ["BoltzTraP2 interpolated the bands from 256 irreducible k-points. The sums over the Fermi surface are at 300 K, without spin–orbit coupling. The plasma frequency is Drude's, unscreened. All electrons are taken to have one mean free path λ, which isn't calculated. Correlations that make electrons heavier are left out.", "These are the figures of the magnetic order that is given, and can change much with that order."], "caution": "The crystal's structure or ground state is in some doubt; see the notes after the results.", "values": {"plasma_frequency_eV": 2.76, "rms_fermi_velocity_1e5_m_per_s": 2.07, "resistivity_times_mean_free_path_1e-16_ohm_m2": 15.0, "lowest_plasma_frequency_eV": 1.33, "highest_plasma_frequency_eV": 3.25, "resistivity_times_mean_free_path_along_best_axis_1e-16_ohm_m2": 11.0, "resistivity_times_mean_free_path_along_worst_axis_1e-16_ohm_m2": 52.4}, "structure": {"cell": {"a": 3.007, "c": 37.356}, "sites": [["Zr", "3a", 0, 0, 0], ["Ti", "6c", 0, 0, 0.1334], ["Ti", "6c", 0, 0, 0.4053], ["N", "6c", 0, 0, 0.2312]], "relaxed_in": "r²SCAN", "starting_structure": "a calculated one from the Alexandria database"}, "ground_state": {"method": "r²SCAN", "program": "dft", "energy_above_hull_meV_per_atom": 102, "magnetic_order": "antiferromagnetic", "kind_of_order_is_decided_in_this_method": false}, "notes_on_the_results": {"notes": ["The plasma frequency is 3.25 eV in the ab plane and 1.33 along c, with a root mean square of 2.76. On their own k-mesh, these sums have 0.95 states per eV and atom at the Fermi level.", "The resistivity times λ is 11.0 × 10⁻¹⁶ Ω m² in the ab plane and 52.4 along c, with a harmonic mean of 15.0.", "The remaining notes are on the crystal's structure and ground state.", "The magnetic order is undecided, since the lowest states are too close to rank with confidence. DFT often gives a metal weak moments that the real one lacks, so this one's may not be real."]}, "run_times": {"this_property": ["r²SCAN single point with band energies, 5 runs (14 atoms, 512 k-points, spin-polarised): from 31 s (bands at 114 k-points) to 60 s (bands at 320 k-points) on 16 vCPUs (AMD EPYC), summing to 3.9 min.", "BoltzTraP2, band interpolation and Boltzmann transport, 3 runs (14 atoms, 22 bands): from 8 s (52 irreducible k-points) to 9 s (256 irreducible k-points) on 4 vCPUs (AMD EPYC), summing to 26 s.", "Together these used 64 vCPU-minutes."]}}